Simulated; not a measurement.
{"material": "amorphous SiO₂/largely crystalline HfO₂ with an oxide layer of 50% La and 50% Ra", "family": "dipole layers between amorphous silica and largely crystalline hafnia", "design": {"dopant": "La", "codopant": "Ra", "share": 50}, "added_cations_1e14_per_cm2": {"La": 3.63, "Ra": 3.63}, "method": "Learned potentials made this structure. NEP89 quenched the two films, and PET-MAD relaxed them, and then, with every mass set to 25 u, melted the middle of the stack at 5000 K, held it at 3200 K for 4.5 ps, cooled it to 1400 K in 9 ps and then to 100 K, and relaxed it. r²SCAN at 500 eV (PAW, Γ point, dipole correction) then relaxed it for up to 12 steps, towards 0.12 eV/Å. Atoms tagged 0 stayed where the potentials put them, and those tagged 2 moved as one body. The undoped stacks' and crystalline oxides' values were calculated beforehand in the DFT code, with the same PAW files. A threshold shift is the vacuum step of a blank, which is the same stack with a layer of HfO₂, less this stack's.", "check_against_measurements": "This method missed its check: for six elements, differences between mean shifts were 0.32 V off, where 0.25 was allowed and predicting no change gives 0.44. That supports a large change's direction, and not its size. The other quantities are unchecked. No measured shift was compared for Ra.", "limits": "There is no silicon channel, gate metal or fixed charge, and the layer was put at the interface by hand. The potentials have no explicit long-range electrostatics. PET-MAD's energies favour large dipoles more than r²SCAN's do, so it probably exaggerates differences between layers. The slab's free faces can set its gap. The melt's height is fixed by an assumed volume for each oxide, which the added thickness mostly repeats.", "note": "This is one small glass. Its step scatters from glass to glass by 0.6 to 1.2 V, depending on the layer, so only the mean of many is a prediction. A state's shares are as the DFT code divides it among the atoms, and another division would give other shares.", "zero_of_the_shifts": "The blank only adds HfO₂ to HfO₂, which should shift nothing, yet its vacuum step lies 0.26 ± 0.05 V from that of the stack with no layer, for an unknown cause. So the zero of these shifts is unsure by about that much, and those from the blank were mostly more negative than the measured ones.", "threshold_shift_of_all_cells_V": {"mean": -1.103, "standard_error": 0.084, "cells": 127, "mean_from_the_stack_with_no_layer": -0.842}, "r2SCAN": {"vacuum_step_hafnia_less_silica_eV": -0.476, "slab_gap_eV": 4.084, "highest_filled_state_shares": {"O": 0.94, "Si": 0.0, "Hf": 0.06, "Ra": 0.0, "La": 0.0}, "lowest_empty_state_shares": {"O": 0.59, "Si": 0.1, "Hf": 0.06, "Ra": 0.06, "La": 0.19}, "threshold_shift_V": -0.614, "largest_force_left_eV_per_angstrom": 0.089, "dopants": {"La": {"effective_coordination_number": 4.68, "oxygen_bond_angstrom": 2.355, "share_of_its_oxygens_on_Si": 0.63, "share_of_its_oxygens_on_Hf": 0.47}, "Ra": {"effective_coordination_number": 6.37, "oxygen_bond_angstrom": 2.874, "share_of_its_oxygens_on_Si": 0.35, "share_of_its_oxygens_on_Hf": 0.7}}, "Si_O_Si_bridges": 42, "oxygens_on_one_Si": 12, "O_O_bonds": 0}, "structure_from_the_learned_potentials": {"cell_angstrom": [10.5, 10.5, 30.0], "elements": "O O O Si O O Si Si O O O O O O Si O O Si Si O O O Si O O Si Si Si Si O O O Si Si O O O O O O O O O Si O Si O O O O O O Si Si Si O Si O Si O Si O O Si O Si Si O O O O O O O Hf Hf O O O Hf O O O Hf O Hf Hf O O O O Hf O Hf O O Hf O Hf O Hf O O Hf O Hf O O O O O O Hf O O O O Hf Hf Hf O O O O O Hf O Hf O O O Hf Hf Hf O O Hf O Hf O O O O O O O O O Ra O La O La O Ra La O La Ra O Ra O", "tags": "010101000100110001111001111100000010100001110011001100111000000011110011212111122111122221111111211112222122122221112211222111121211211221221121111111111111111111", "positions_angstrom": [[1.491, 1.993, 8.861], [2.008, 4.116, 10.486], [9.067, 2.102, 5.355], [6.102, 9.54, 10.919], [9.126, 8.83, 7.513], [2.578, 5.694, 12.472], [10.117, 4.784, 8.237], [3.852, 3.66, 6.524], [1.049, 8.034, 7.58], [6.871, 8.911, 12.182], [8.272, 7.332, 5.512], [5.706, 0.946, 8.082], [7.506, 2.139, 9.778], [0.157, 10.278, 8.662], [5.2, 6.271, 7.139], [8.322, 10.027, 5.318], [3.523, 3.583, 8.084], [0.651, 0.864, 9.727], [1.391, 4.686, 11.921], [9.972, 1.593, 10.58], [1.472, 10.328, 10.761], [2.605, 4.09, 5.612], [10.39, 8.672, 8.515], [2.647, 7.909, 10.164], [4.921, 6.142, 16.176], [6.772, 2.125, 13.264], [7.464, 8.12, 13.554], [8.548, 2.271, 11.034], [1.323, 4.971, 5.986], [8.034, 4.657, 5.709], [4.728, 7.453, 6.133], [4.507, 6.543, 8.586], [7.152, 0.854, 8.833], [3.943, 8.838, 6.429], [3.911, 7.843, 13.098], [4.949, 4.838, 6.434], [10.017, 4.856, 9.782], [9.481, 3.463, 7.533], [6.614, 1.457, 5.636], [8.233, 0.871, 7.614], [0.058, 4.29, 5.247], [5.22, 8.422, 10.16], [0.999, 3.498, 12.962], [3.98, 7.936, 9.244], [1.112, 4.947, 7.614], [1.286, 8.006, 5.967], [7.176, 10.062, 9.814], [3.734, 2.205, 10.334], [4.82, 10.1, 6.002], [6.773, 6.34, 7.4], [8.644, 3.763, 11.673], [0.003, 8.108, 10.058], [9.26, 3.594, 5.916], [5.319, 1.043, 6.492], [2.676, 3.045, 9.406], [1.907, 7.121, 14.674], [4.306, 1.646, 11.735], [9.29, 6.03, 7.598], [9.034, 8.709, 5.888], [0.013, 8.662, 5.239], [8.076, 6.075, 6.516], [2.578, 8.879, 5.578], [1.52, 6.485, 5.49], [8.101, 0.973, 5.991], [8.908, 8.66, 13.978], [2.449, 7.2, 13.177], [1.417, 8.698, 10.858], [1.351, 8.186, 12.375], [3.565, 8.89, 8.008], [4.25, 2.17, 6.096], [5.091, 0.191, 11.48], [6.389, 8.374, 14.75], [6.936, 5.318, 24.055], [7.298, 10.173, 20.507], [4.224, 5.555, 24.155], [1.436, 6.872, 19.278], [2.36, 1.136, 18.21], [0.312, 10.173, 16.505], [2.327, 3.61, 20.752], [4.34, 1.652, 24.194], [8.248, 0.203, 24.197], [7.406, 3.432, 14.005], [7.735, 4.097, 20.901], [8.946, 8.76, 20.313], [9.086, 9.97, 18.612], [7.005, 7.245, 23.368], [1.442, 3.511, 22.585], [5.302, 7.268, 24.588], [0.021, 3.435, 24.174], [9.514, 5.366, 15.247], [3.363, 9.72, 21.981], [1.547, 3.162, 18.822], [9.876, 2.494, 14.787], [8.904, 1.137, 20.054], [8.259, 1.45, 21.911], [7.561, 1.993, 18.9], [9.598, 9.025, 23.99], [3.5, 3.332, 15.827], [3.894, 4.892, 20.382], [10.431, 7.259, 20.623], [0.772, 10.336, 18.433], [8.064, 8.003, 24.761], [8.351, 6.128, 22.224], [9.214, 5.055, 23.748], [5.731, 1.902, 22.761], [6.679, 3.773, 19.065], [2.754, 2.061, 23.112], [4.934, 5.342, 22.34], [0.16, 6.826, 17.522], [2.37, 4.967, 23.592], [3.018, 10.444, 24.354], [8.523, 8.958, 22.279], [6.426, 3.823, 22.606], [0.028, 5.592, 12.239], [2.785, 5.501, 18.557], [6.261, 1.038, 14.328], [10.297, 6.715, 24.234], [4.213, 8.882, 23.824], [4.189, 4.684, 17.203], [4.088, 1.63, 17.051], [4.671, 3.602, 24.669], [5.532, 10.462, 24.314], [8.059, 3.242, 23.653], [0.005, 1.863, 19.008], [2.526, 6.419, 21.046], [9.074, 5.575, 20.368], [0.92, 3.664, 16.977], [9.425, 1.747, 23.531], [7.555, 6.564, 12.987], [0.246, 0.297, 24.142], [5.329, 5.421, 18.97], [9.428, 4.037, 13.722], [6.868, 0.062, 22.688], [9.97, 5.01, 17.182], [0.056, 10.149, 20.55], [2.917, 7.295, 24.05], [1.727, 0.165, 22.621], [5.328, 3.414, 20.685], [1.333, 6.772, 22.843], [5.838, 8.716, 22.421], [0.392, 1.818, 22.028], [0.054, 5.031, 22.117], [0.875, 8.741, 22.957], [3.288, 0.54, 15.593], [3.285, 1.326, 12.917], [8.294, 4.8, 18.315], [7.884, 1.418, 12.273], [5.502, 2.641, 12.306], [4.667, 0.618, 20.13], [5.311, 0.207, 17.613], [8.79, 6.202, 10.993], [3.612, 3.13, 18.612], [0.068, 8.11, 15.45], [1.912, 8.711, 18.769], [6.16, 7.877, 17.597], [4.557, 9.887, 14.082], [8.011, 7.139, 19.61], [1.718, 2.109, 14.75], [5.271, 5.338, 13.786], [0.236, 4.856, 19.295], [8.141, 1.079, 16.314], [5.727, 3.253, 17.279]]}, "structure_after_r2SCAN": {"cell_angstrom": [10.5, 10.5, 30.0], "elements": "O O O Si O O Si Si O O O O O O Si O O Si Si O O O Si O O Si Si Si Si O O O Si Si O O O O O O O O O Si O Si O O O O O O Si Si Si O Si O Si O Si O O Si O Si Si O O O O O O O Hf Hf O O O Hf O O O Hf O Hf Hf O O O O Hf O Hf O O Hf O Hf O Hf O O Hf O Hf O O O O O O Hf O O O O Hf Hf Hf O O O O O Hf O Hf O O O Hf Hf Hf O O Hf O Hf O O O O O O O O O Ra O La O La O Ra La O La Ra O Ra O", "tags": "010101000100110001111001111100000010100001110011001100111000000011110011212111122111122221111111211112222122122221112211222111121211211221221121111111111111111111", "positions_angstrom": [[1.491, 1.993, 8.861], [2.049, 4.09, 10.438], [9.067, 2.102, 5.355], [6.208, 9.462, 10.882], [9.126, 8.83, 7.513], [2.65, 5.612, 12.383], [10.117, 4.784, 8.237], [3.852, 3.66, 6.524], [1.049, 8.034, 7.58], [7.02, 8.773, 12.09], [8.272, 7.332, 5.512], [5.706, 0.946, 8.082], [7.479, 2.146, 9.757], [0.178, 10.273, 8.616], [5.2, 6.271, 7.139], [8.322, 10.027, 5.318], [3.523, 3.583, 8.084], [0.658, 0.847, 9.7], [1.412, 4.649, 11.868], [9.955, 1.546, 10.525], [1.466, 10.307, 10.734], [2.605, 4.09, 5.612], [10.39, 8.672, 8.515], [2.666, 7.906, 10.134], [5.277, 5.614, 16.026], [6.767, 1.985, 13.232], [7.578, 7.99, 13.506], [8.546, 2.227, 10.997], [1.323, 4.971, 5.986], [8.034, 4.657, 5.709], [4.728, 7.453, 6.133], [4.507, 6.543, 8.586], [7.152, 0.854, 8.833], [3.943, 8.838, 6.429], [4.082, 7.761, 12.741], [4.949, 4.838, 6.434], [10.052, 4.804, 9.776], [9.481, 3.463, 7.533], [6.614, 1.457, 5.636], [8.233, 0.871, 7.614], [0.058, 4.29, 5.247], [5.301, 8.388, 10.084], [0.992, 3.418, 12.843], [4.006, 7.943, 9.243], [1.112, 4.947, 7.614], [1.286, 8.006, 5.967], [7.255, 10.03, 9.762], [3.776, 2.142, 10.291], [4.82, 10.1, 6.002], [6.773, 6.34, 7.4], [8.674, 3.705, 11.629], [0.021, 8.112, 10.05], [9.26, 3.594, 5.916], [5.319, 1.043, 6.492], [2.705, 3.004, 9.403], [2.303, 7.089, 14.566], [4.359, 1.514, 11.674], [9.29, 6.03, 7.598], [9.034, 8.709, 5.888], [0.013, 8.662, 5.239], [8.076, 6.075, 6.516], [2.578, 8.879, 5.578], [1.52, 6.485, 5.49], [8.101, 0.973, 5.991], [8.996, 8.543, 13.994], [2.637, 7.148, 13.011], [1.44, 8.683, 10.847], [1.437, 8.132, 12.351], [3.565, 8.89, 8.008], [4.25, 2.17, 6.096], [5.21, 0.122, 11.387], [6.475, 8.164, 14.668], [7.123, 4.38, 23.791], [7.431, 9.236, 20.242], [4.411, 4.617, 23.891], [1.681, 6.139, 19.058], [2.559, 0.414, 18.154], [0.439, 9.448, 16.363], [2.491, 2.781, 20.505], [4.527, 0.714, 23.93], [8.435, -0.735, 23.933], [7.41, 3.286, 13.956], [7.971, 3.16, 20.644], [9.19, 7.867, 20.074], [9.217, 9.096, 18.375], [7.192, 6.307, 23.104], [1.629, 2.573, 22.322], [5.489, 6.33, 24.324], [0.209, 2.497, 23.91], [9.695, 5.068, 15.157], [3.571, 8.835, 21.71], [1.666, 2.323, 18.646], [9.906, 2.271, 14.742], [8.929, 0.239, 19.72], [8.453, 0.499, 21.642], [7.575, 1.091, 18.626], [9.785, 8.088, 23.726], [3.716, 2.931, 15.568], [4.091, 4.068, 20.101], [10.653, 6.38, 20.445], [0.972, 9.584, 18.256], [8.251, 7.065, 24.497], [8.538, 5.19, 21.96], [9.401, 4.117, 23.484], [5.918, 0.964, 22.497], [6.886, 2.966, 18.824], [2.941, 1.124, 22.849], [5.121, 4.404, 22.076], [0.416, 6.082, 17.352], [2.557, 4.03, 23.328], [3.206, 9.506, 24.09], [8.71, 8.021, 22.016], [6.613, 2.886, 22.342], [0.113, 5.611, 12.192], [3.137, 4.989, 18.311], [6.269, 0.826, 14.211], [10.484, 5.777, 23.97], [4.4, 7.944, 23.56], [4.495, 4.15, 16.984], [4.223, 1.133, 16.838], [4.858, 2.664, 24.405], [5.719, 9.525, 24.05], [8.246, 2.304, 23.389], [0.081, 1.044, 18.774], [2.735, 5.554, 20.835], [9.31, 4.682, 20.131], [1.177, 2.944, 16.78], [9.612, 0.809, 23.267], [7.697, 6.439, 12.96], [0.433, -0.641, 23.878], [5.615, 4.641, 18.81], [9.429, 3.776, 13.669], [7.055, -0.876, 22.425], [10.205, 4.272, 16.976], [0.263, 9.269, 20.286], [3.104, 6.357, 23.786], [1.914, -0.772, 22.357], [5.514, 2.532, 20.403], [1.521, 5.835, 22.579], [6.026, 7.778, 22.157], [0.6, 0.886, 21.789], [0.233, 4.086, 21.846], [1.063, 7.804, 22.693], [3.176, 0.225, 15.413], [3.304, 1.109, 12.78], [8.578, 3.887, 18.089], [7.913, 1.342, 12.22], [5.506, 2.542, 12.284], [4.836, -0.143, 19.864], [5.382, -0.406, 17.087], [8.845, 6.18, 10.992], [3.723, 2.554, 18.355], [0.204, 7.48, 15.298], [2.124, 7.98, 18.575], [6.398, 7.349, 17.538], [4.64, 9.603, 14.112], [8.281, 6.252, 19.354], [1.837, 1.896, 14.543], [5.337, 5.216, 13.538], [0.501, 4.077, 19.033], [8.305, 0.328, 16.009], [5.884, 2.563, 17.065]]}, "run_times": ["melt and quench of 2 cells with the learned potential PET-MAD, 64 runs (162 atoms): 2,928 to 5,736 s each on 4 vCPUs (AMD EPYC, Intel Xeon).", "r²SCAN relaxation, 128 runs (162 atoms): 255 to 2,929 s each on 16 vCPUs (AMD EPYC, Intel Xeon).", "HSE06 single point, 4 runs (162 atoms): 498 to 577 s each on 16 vCPUs (AMD EPYC)."]}